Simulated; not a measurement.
{"film": "amorphous In–Ga–Zn oxide (In:Ga:Zn = 2:1:3)", "defect": "an oxygen vacancy", "method": "Plane-wave PAW DFT in VASP 6.6.1, with the potentials In_d, Ga_d_GW, Zn, O and H, at 450 eV, in a periodic amorphous cell of about 72 metal atoms, made self-consistent at the one k-point (¼, ¼, ¼). Each run begins with a rough one in PBEsol, which in a charged cell gives a BRMIX warning, as it starts from neutral atoms. Every run is a single point at a structure that r²SCAN relaxed in our DFT code, in a cell that a learned potential had quenched. A defect's structure is a minimum from a search about one site. It needn't be the lowest there, nor its charge the stable one. The cell has one defect for about 100 O, and a uniform background cancels any charge. Its O are matched to the perfect film's by the least movement, which also names any vacant site, and a distance from the defect is from the nearest of that site and its H. r²SCAN and LAK are meta-GGAs, and HSE06 is a screened hybrid. A quadrupole coupling, as NMR sees it, is C_Q = eQV_zz/h, where V_zz is the largest principal value in size of the electric field gradient at the nucleus, with the atoms at rest and no spin. η is that tensor's asymmetry, from 0 to 1, and near 1 the sign of C_Q means little. Q is 2.85783 for ²H, −25.58 for ¹⁷O, 772 for ¹¹⁵In, 107 for ⁷¹Ga and 122 for ⁶⁷Zn, in mb (Pyykkö, Mol. Phys. 116, 1328, 2018), the last good to 8%. The cores are frozen, so their polarisation is left out. The atoms described are any H, any hydroxyl's O, the nearest metal to any H on metal and, where electrons are trapped, the nearby metal or pair of metals whose spheres gain most s electrons in r²SCAN. Beside an H, those must also match the metals that hold the electrons in our DFT code. If that leaves no O or no metal, the most changed one is added, which is that within 4 Å whose 1s level the defect moves most, up or down. In, Ga and Zn count as bonded to O within 2.65, 2.35 and 2.5 Å, and to H within 2.45, 2.2 and 2.25, and H to O within 1.3.", "film's_making": "The film is modelled by 7 cubic, periodic and stoichiometric cells of 162 atoms, with no surface and no hydrogen of their own. A learned potential cooled each from a melt, at 10 K/ps from 1,900 to 700 K, at no pressure. 3 more of this film's cells were dropped for beginning to crystallise. r²SCAN relaxed the cells to zero pressure, though a cube keeps a shear stress of about 1 GPa, and aged them: it put a vacancy (neutral, and +2) or a proton at each O, or a hydride beside each metal atom, relaxed, undid that and relaxed again, and kept any form that was over 0.04 eV lower with no O–O or metal–metal bond. A wider search can still find lower ones. A sputtered or ALD film isn't made so, and its structure may differ.", "known_errors": "Against PySCF's r²SCAN with all electrons in 11 small molecules, the gradients at In, Ga and Zn were on average 10 to 12% too small with the usual potentials, and 2 to 4% with semicore ones, which free the next s and p shells. With either they were about 4% too small at O, and 3% too large at H. In four cells of amorphous InGaZnO₄, semicore potentials raised In's by 10%, Ga's by 9% and Zn's by 4%. No value here is corrected for that. In five defects' cells with the usual potentials, a cutoff of 600 eV or four k-points moved an element's in r²SCAN by under 1% on average. No larger cell was tried, and no second code has repeated a film.", "lab_check": "Against seven measured couplings of Zn, Ga and O in crystalline oxides and hydroxides, r²SCAN's median miss was 20%, which misses our bar of 15%, LAK's 20% and HSE06's 18%. r²SCAN's were 20 to 26% too small at three Ga, 43% at the one Zn, and up to 17% too large at three O. With semicore potentials, which we tried afterwards, its median miss was 18%. We found none at In or H, or in a film.", "series": "Quadrupole couplings: oxygen vacancies in amorphous In–Ga–Zn oxide (In:Ga:Zn = 2:1:3)", "cell": {"name": "cell 5, site 88", "atoms_with_no_defect": "In24 Ga12 Zn36 O90", "side_Å": 12.71, "film's_density_g/cm³": 6.06}, "charge": "0", "metals_about_the_vacant_site_in_the_perfect_film": "InZn2", "atoms_within_4_Å_of_the_defect_or_described_below,_by_their_numbers_in_this_cell,_xyz_in_Å": "the vacant site: 0.00 0.00 0.00; Zn 62: 0.72 0.19 -0.91; In 19: 0.63 0.12 1.64; Zn 63: -2.47 0.02 -0.32; O 77: 2.05 -1.19 -1.49; O 150: 0.50 1.18 -2.52; O 117: -2.44 -1.73 0.54; O 139: -0.68 -0.87 2.89; O 138: -2.34 1.96 -0.66; O 126: 2.61 1.20 1.33; Zn 59: 0.77 -2.64 -1.81; Zn 46: 2.79 -1.81 0.12; O 89: 0.52 -3.30 0.08; O 98: -2.46 -0.15 -2.27; Zn 37: -1.43 1.79 -2.52; O 114: 2.57 -1.35 2.06; Ga 30: -1.34 -3.33 0.49; O 159: 0.40 1.57 3.29; Zn 64: -1.91 -1.96 -2.53; Ga 25: -1.66 3.44 0.24; Zn 68: -2.51 -1.35 2.56; O 160: -0.13 -1.89 -3.37; O 91: 0.12 3.93 0.23; Zn 36: 0.65 -0.17 -3.94", "nuclei": [{"nucleus": "¹⁷O of atom 150", "is": "the most changed O within 4 Å", "neighbours_(and_how_many_O_each_metal_has)": "Zn at 1.90 Å (2 O), Zn at 1.96 Å (4 O), Zn at 2.03 Å (5 O), Zn at 2.08 Å (4 O)", "from_the_defect_Å": 2.83, "in_the_perfect_film": "Zn at 1.93 Å (4 O), Zn at 1.96 Å (5 O), Zn at 1.99 Å (4 O), Zn at 2.06 Å (4 O)", "moved_from_there_Å": 0.29, "in_the_perfect_film_in_r²SCAN": {"C_Q_MHz": 1.63, "η": 0.79}, "C_Q_MHz": {"r²SCAN": 1.64, "LAK": 1.54, "HSE06": 1.69}, "η": {"r²SCAN": 0.41, "LAK": 0.35, "HSE06": 0.46}}, {"nucleus": "¹¹⁵In of atom 19", "is": "a metal with a share of the trapped electrons", "neighbours": "O at 2.07, 2.21, 2.27 and 2.46 Å; nearest metal Zn at 2.55 Å", "from_the_defect_Å": 1.76, "in_the_perfect_film": "O at 2.04, 2.04, 2.15, 2.20 and 2.26 Å; nearest metal In at 3.16 Å", "moved_from_there_Å": 0.3, "s_electrons_gained_in_r²SCAN": 0.12, "in_the_perfect_film_in_r²SCAN": {"C_Q_MHz": 272, "η": 0.74}, "C_Q_MHz": {"r²SCAN": 392, "LAK": 390, "HSE06": 414}, "η": {"r²SCAN": 0.91, "LAK": 0.92, "HSE06": 0.91}}, {"nucleus": "⁶⁷Zn of atom 62", "is": "a metal with a share of the trapped electrons", "neighbours": "O at 1.90 and 2.01 Å; nearest metal In at 2.55 Å", "from_the_defect_Å": 1.17, "in_the_perfect_film": "O at 1.88, 1.99, 2.00 and 2.03 Å; nearest metal Zn at 2.76 Å", "moved_from_there_Å": 0.71, "s_electrons_gained_in_r²SCAN": 0.11, "in_the_perfect_film_in_r²SCAN": {"C_Q_MHz": 31.6, "η": 0.63}, "C_Q_MHz": {"r²SCAN": 44.4, "LAK": 45.3, "HSE06": 45.6}, "η": {"r²SCAN": 0.56, "LAK": 0.57, "HSE06": 0.59}}], "other_atoms_within_4_Å": {"columns": "the atom (and its neighbours), its distance from the defect in Å, C_Q in MHz in the perfect film in r²SCAN, the same here in r²SCAN, LAK and HSE06, and η here in r²SCAN", "rows": ["Zn 63 (4 O) 2.49 23.6 25.5 25.8 26.1 0.90", "O 77 (Zn4) 2.80 1.85 1.44 1.41 1.47 0.19", "O 117 (GaZn3) 3.04 -2.21 -2.71 -2.61 -2.83 0.52", "O 139 (In2Zn) 3.10 5.31 5.21 4.81 5.45 0.21", "O 138 (GaZn3) 3.13 -2.41 -2.48 -2.31 -2.61 0.47", "O 126 (In3Zn) 3.17 -2.59 -3.62 -3.48 -3.75 0.47", "Zn 59 (4 O, was 5 O) 3.30 12.0 14.6 15.0 14.9 0.71", "Zn 46 (4 O) 3.33 -29.4 -27.8 -28.2 -29.1 0.42", "O 89 (InGaZn) 3.34 4.31 4.45 4.21 4.62 0.56", "O 98 (InZn3) 3.35 3.75 2.58 2.49 2.70 0.23", "Zn 37 (5 O) 3.40 7.2 -6.3 -6.4 -6.4 0.51", "O 114 (In2GaZn) 3.56 -1.86 1.94 1.80 2.04 0.69", "Ga 30 (5 O) 3.62 13.3 13.2 13.2 13.6 0.46", "O 159 (In4) 3.67 -3.44 -3.45 -3.22 -3.68 0.56", "Zn 64 (4 O) 3.73 -24.2 -22.2 -22.4 -23.2 0.37", "Ga 25 (4 O) 3.82 -12.3 -12.6 -12.5 -13.1 0.56", "Zn 68 (4 O) 3.83 20.9 25.0 25.4 25.1 0.55", "O 160 (InZn3) 3.86 -2.92 -2.92 -2.79 -3.07 0.76", "O 91 (InGaZn) 3.94 5.08 4.98 4.71 5.12 0.49", "Zn 36 (4 O) 4.00 12.3 -9.9 -10.2 -10.5 0.68"]}, "run_times": ["r²SCAN ground state, with core levels and field gradients, in VASP, 2 runs (161 to 162 atoms): 575 to 600 s each on 16 vCPUs (AMD EPYC).", "LAK ground state, with core levels and field gradients, in VASP (161 atoms): 787 s on 16 vCPUs (AMD EPYC).", "HSE06 ground state, with core levels and field gradients, in VASP (161 atoms): 2,304 s on 16 vCPUs (Intel Xeon)."]}